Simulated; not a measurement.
{"formula": "SrAu2Se2", "space_group": "I4_1/amd", "property": "Bader charges", "method": {"name": "r²SCAN+rVV10, with Bader's analysis of the density", "program": "our DFT code", "known_error": "In our tests on over 100 crystals, our DFT code's and VASP's mean charges of an element differed by 0.01 e in the median, and by about 0.3 e at most, in perchlorates, where our DFT code's match a calculation with all the electrons."}, "notes": ["A Bader charge is not an oxidation state: in a salt it's usually smaller, and in an alloy it also counts how the atoms share the space.", "Our own script averages the atoms' charges, and gives any maximum of the density on a bond between two like atoms of a non-metal or metalloid to those atoms.", "The values leave out spin–orbit coupling.", "The remaining notes are on the crystal's structure and ground state.", "The gap in r²SCAN+rVV10 is typically 20 to 30% too narrow, by our tests.", "With spin–orbit coupling a gap in r²SCAN+rVV10 is usually too narrow, so it needn't be nearer the real one than the gap without."], "values": {"mean_charges_e": {"Sr": 1.54, "Au": -0.05, "Se": -0.72}, "mean_basin_volumes_Å3": {"Sr": 19.3, "Au": 27.0, "Se": 28.7}}, "structure": {"origin_choice": 2, "cell": {"a": 6.272, "c": 13.273}, "sites": [["Sr", "4a", 0, 0.75, 0.125], ["Au", "8d", 0, 0, 0.5], ["Se", "8e", 0, 0.25, 0.1098]], "relaxed_in": "r²SCAN+rVV10", "starting_structure": "a calculated one, made by putting other elements into a structure from the Materials Project or the Crystallography Open Database and relaxing it with the learned potential PET-OMat"}, "ground_state": {"method": "r²SCAN+rVV10", "program": "our DFT code", "energy_above_hull_meV_per_atom": 64, "magnetic_order": "none"}, "run_times": {"this_property": ["Our DFT code, r²SCAN+rVV10 single point with Bader charges (10 atoms, 147 k-points): 21 s on 4 vCPUs (AMD EPYC)."]}}